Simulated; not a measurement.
{"reaction": "Ga(NMe2)(OH)2 → Ga(OH)2 + NMe2", "what": "Loss of NMe2 from (dimethylamido)dihydroxogallium as a radical, in the gas", "ligands": {"NMe2": "dimethylamido", "OH": "hydroxo"}, "about": "Each species is calculated as one uncharged molecule in vacuum, in its lowest form found, whatever its form in a real solid, liquid or vapour. Molecules are chosen to fill series, and some have never been made.", "series": ["Loss of NMe2 from M(NMe2)(OH)2 as a radical, in the gas", "Loss of X from Ga(OH)2X as a radical, in the gas", "Loss of NMe2 from Ga(NMe2)Z2 as a radical, in the gas", "Loss of NMe2 from Ga(NMe2)ₙ(OH)₃₋ₙ as a radical, in the gas"], "method": {"program": "The DFT code, in Gaussian basis sets, with all electrons and scalar relativity (X2C).", "structures": "Shapes, conformers and spins were searched with the learned potential OrbMol-v2. The lowest few of each spin were then relaxed in PBE0-D3(BJ), which also gave the harmonic vibrations. That used x2c-TZVPPall on C and H, and the energies' basis on other atoms.", "energies": "Single points on those structures, each with a search for lower electronic states, in x2c-TZVPPall (quadruple zeta from K on) with added diffuse functions, and with no counterpoise correction. Open shells are unrestricted, and so is a singlet where that lowers it. Each species has the spin that is lowest in ωB97M-V, which is the main method. ωB97M(2) is a double hybrid.", "CCSD(T)": "On restricted Hartree–Fock orbitals, in x2c-TZVPPall, plus MP2's change on going to x2c-QZVPPall with added diffuse functions. Hf to Hg instead have cc-pwCVTZ-PP and cc-pwCVQZ-PP, with core potentials. The valence is correlated, with any shells just under it, and the rest is frozen. It isn't extrapolated to a complete basis.", "thermal_terms": "An ideal gas at 1 bar, of rigid rotors with PBE0-D3(BJ)'s unscaled harmonic vibrations. The entropy of modes under about 100 cm⁻¹ is damped by Grimme's formula. Only one conformer counts, so entropies and free energies of floppy molecules are rough. All the methods share these terms, and the spin–orbit shift.", "charges_and_bond_orders": "Intrinsic charges and spin populations come from the DFT code's own form of intrinsic atomic orbitals, and bond orders are Wiberg–Mayer indices in similar orbitals.", "spin_orbit_coupling": "Only degenerate radicals' first-order lowering is counted, from their PBE0 orbitals, or for a free atom from the DFT code's built-in PBE atom."}, "check_against_measurements": "This reaction counts as unchecked, as the check had too few cases like it. On 36 measured main-group bond enthalpies (nearly all to H, halogens or alkyls, and none of them to Ga or In), ωB97M-V is off by a mean of 10 kJ/mol (3.1%), and passes the marks that were set beforehand.", "check_of_the_search": "Of 139 random reactions that were searched again, with 2.5 times the effort and other random starts, 0 of 263 species and 2 of 32 saddles came out over 4 kJ/mol lower. The largest fall in a barrier was 41 kJ/mol (13%). The reaction enthalpies moved by a mean of 0.1 kJ/mol (0.04%). That leaves out 1 whose repeat hadn't ended.", "products_less_reactants": {"enthalpy_at_298_K_kJ_per_mol": {"ωB97M-V": 300.4, "PBE0-D3(BJ)": 287.6, "r²SCAN-D4": 273.1, "ωB97M(2)": 310.8, "CCSD(T)": 317.5}, "agreement": "The 5 values agree on its sign. They span 44 kJ/mol, or 15% of ωB97M-V's.", "its_parts_kJ_per_mol": {"ωB97M-V electronic energy": 313.3, "spin–orbit shift": 0.0, "PBE0-D3(BJ) zero-point energy": -14.8, "heating to 298 K": 1.9}, "PBE0-D3(BJ)_entropy_at_298_K_J_per_mol_K": 177, "ωB97M-V_Gibbs_energy_at_1_bar_kJ_per_mol": {"298 K": 248, "500 K": 211, "700 K": 176}, "D3(BJ)_dispersion's_part_of_PBE0's_value_kJ_per_mol": 8.7}, "the_broken_bond_in_PBE0-D3(BJ)": {"ligand": "NMe2", "distances_Å": {"Ga–N": 1.795}, "bond_order": 0.93, "relaxed_force_constant_N_per_m": 399, "ligand's_intrinsic_charge_e": -0.3, "ligand's_Bader_charge_e": -0.51, "electronic_energy_to_part_the_unrelaxed_fragments_kJ_per_mol": 307, "their_relaxation_afterwards_kJ_per_mol": {"the rest": -6, "the ligand": -2}}, "ceilings_on_the_rate": {"method": "A rough ceiling, as no path was searched: the equilibrium constant, times the rate at which the two products would rejoin if every collision of hard spheres 5 Å across did so, and at most kT/h. A barrier to rejoining, a change of spin or the need to line up makes the real rate lower, perhaps by powers of ten. It's the forward rate alone, in the high-pressure limit, so a small molecule at a reactor's pressure can be far slower, and a surface far faster. The rates aren't checked against measurements, and an error of 10 kJ/mol changes one 8-fold at 300 °C. The methods share their entropies, whose error can be tenfold too, and isn't in the spread.", "200 °C": {"log10_of_the_rate_per_s": {"ωB97M-V": -14.0, "PBE0-D3(BJ)": -12.6, "r²SCAN-D4": -11.0, "ωB97M(2)": -15.2, "CCSD(T)": -15.9}, "spread_across_methods_in_powers_of_ten": 4.9, "in_ωB97M-V": {"set_by": "the products' parting", "ΔH_kJ_per_mol": 299, "log10_of_the_prefactor_of_exp(−ΔH/RT)_per_s": 19.0}}, "300 °C": {"log10_of_the_rate_per_s": {"ωB97M-V": -8.3, "PBE0-D3(BJ)": -7.1, "r²SCAN-D4": -5.8, "ωB97M(2)": -9.2, "CCSD(T)": -9.8}, "spread_across_methods_in_powers_of_ten": 4.0, "in_ωB97M-V": {"set_by": "the products' parting", "ΔH_kJ_per_mol": 298, "log10_of_the_prefactor_of_exp(−ΔH/RT)_per_s": 18.9}}, "400 °C": {"log10_of_the_rate_per_s": {"ωB97M-V": -4.3, "PBE0-D3(BJ)": -3.3, "r²SCAN-D4": -2.1, "ωB97M(2)": -5.1, "CCSD(T)": -5.6}, "spread_across_methods_in_powers_of_ten": 3.4, "in_ωB97M-V": {"set_by": "the products' parting", "ΔH_kJ_per_mol": 297, "log10_of_the_prefactor_of_exp(−ΔH/RT)_per_s": 18.8}}}, "species": [{"species": "Ga(NMe2)(OH)2", "name": "(dimethylamido)dihydroxogallium", "formula": "C2H8GaNO2", "spin": "singlet", "starts_relaxed": {"by the learned potential": 32, "by DFT, until clearly higher": 2}, "in_PBE0-D3(BJ)": {"bonds_to_the_centre": [{"ligand": "NMe2", "count": 1, "distances_Å": {"Ga–N": 1.795}, "bond_order": 0.93, "relaxed_force_constant_N_per_m": 399, "ligand's_intrinsic_charge_e": -0.3}, {"ligand": "OH", "count": 2, "distances_Å": {"Ga–O": 1.777}, "bond_order": 0.84, "relaxed_force_constant_N_per_m": 370, "ligand's_intrinsic_charge_e": -0.44}], "angles_degrees": {"N–Ga–O": [118, 126], "O–Ga–O": [116]}, "centre's_charge_e": {"intrinsic": 1.19, "Bader": 1.8}, "dipole_moment_D": 1.92, "highest_filled_level_eV": -6.44, "orbital_gap_eV": 5.58, "zero_point_energy_kJ_per_mol": 286.6, "entropy_at_298_K_J_per_mol_K": 395, "strongest_harmonic_infrared_bands_[cm⁻¹,km/mol]": [[269, 131], [715, 123], [866, 104], [2981, 194], [3923, 112]], "atoms_Å": "Ga 0.000 0.000 0.000; C -2.127 1.711 0.767; N -1.658 0.676 -0.122; C -2.632 0.253 -1.090; H -1.349 1.991 1.478; H -2.419 2.613 0.213; H -3.004 1.379 1.340; H -3.534 -0.149 -0.609; H -2.230 -0.529 -1.738; H -2.949 1.084 -1.735; O 0.676 -1.272 -1.042; H 0.081 -1.604 -1.713; O 1.071 0.641 1.257; H 1.936 0.229 1.255"}}, {"species": "Ga(OH)2", "name": "dihydroxogallium", "formula": "H2GaO2", "spin": "doublet", "⟨S²⟩_in_ωB97M-V": 0.755, "starts_relaxed": {"by the learned potential": 32, "by DFT, until clearly higher": 4}, "in_PBE0-D3(BJ)": {"bonds_to_the_centre": [{"ligand": "OH", "count": 2, "distances_Å": {"Ga–O": 1.79}, "bond_order": 0.94, "relaxed_force_constant_N_per_m": 332, "ligand's_intrinsic_charge_e": -0.41}], "angles_degrees": {"O–Ga–O": [113]}, "centre's_charge_e": {"intrinsic": 0.83, "Bader": 1.21}, "centre's_intrinsic_spin_population": 0.69, "dipole_moment_D": 2.9, "highest_filled_level_eV": -6.47, "orbital_gap_eV": 3.18, "zero_point_energy_kJ_per_mol": 69.0, "entropy_at_298_K_J_per_mol_K": 292, "strongest_harmonic_infrared_bands_[cm⁻¹,km/mol]": [[324, 149], [670, 166], [788, 53], [841, 121], [3910, 160]], "atoms_Å": "Ga 0.000 0.000 0.000; O 0.129 1.344 -1.174; H 1.022 1.514 -1.477; O -1.677 -0.298 0.550; H -1.759 -1.017 1.179"}}, {"species": "NMe2", "name": "dimethylaminyl radical", "formula": "C2H6N", "smiles": "C[N]C", "spin": "doublet", "⟨S²⟩_in_ωB97M-V": 0.754}], "run_times": ["search over shapes, conformers and spins, with the learned potential OrbMol-v2, 3 runs (5 to 14 atoms): 11 to 55 s each on 4 vCPUs (AMD EPYC, Intel Xeon).", "PBE0-D3(BJ) relaxations and vibrations, in the DFT code (14 atoms): 138 s on 8 vCPUs (AMD EPYC).", "single points in four functionals, with PBE0's charges and bond orders, in the DFT code (14 atoms): 54 s on 8 vCPUs (AMD EPYC).", "PBE0-D3(BJ) relaxations and vibrations, in the DFT code, 2 runs (5 to 9 atoms): 16 to 188 s each on 4 vCPUs (AMD EPYC).", "single points in four functionals, with PBE0's charges and bond orders, in the DFT code, 2 runs (5 to 9 atoms): 31 to 34 s each on 4 vCPUs (AMD EPYC).", "CCSD(T) in a triple-zeta basis, and MP2 in a quadruple-zeta one, in the DFT code (14 atoms): 74 s on 16 vCPUs (AMD EPYC).", "CCSD(T) in a triple-zeta basis, and MP2 in a quadruple-zeta one, in the DFT code, 2 runs (5 to 9 atoms): 23 to 28 s each on 8 vCPUs (AMD EPYC).", "PBE0-D3(BJ) single points of the two unrelaxed fragments, in the DFT code (5 atoms): 6 s on 4 vCPUs (AMD EPYC)."]}